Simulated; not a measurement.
{"formula": "Cd2ZnO3", "space_group": "Imm2", "property": "second-order optical susceptibility", "method": {"name": "r²SCAN perturbation theory to third order, for the electrons at low frequency with the ions held", "program": "The DFT code, with our own scripts for the figures over directions", "known_error": "The error of these figures isn't known, since our tests against measurement counted no such run."}, "notes": ["The response has local fields but no excitons, and keeps r²SCAN's own gap, which is about 0.2 eV on its k-mesh, though a mesh can miss the band edges.", "r²SCAN can make the gap of an oxide of Zn far too narrow and the electrons' response too large, as in our tests it made ZnO's d₃₃ three times what Zu et al. (arXiv:2304.14532) measured.", "The remaining notes are on the crystal's structure and ground state.", "The gap of an oxide of Zn, Cd, In or tetravalent Sn in r²SCAN is often half the real one."], "caution": "Some of these results are doubtful; see the notes after them.", "values": {"powder_d_pm_per_V": null, "largest_d_with_pump_and_harmonic_polarised_alike_pm_per_V": null}, "structure": {"cell": {"a": 3.42, "b": 10.414, "c": 4.924}, "sites": [["Cd", "4d", 0, 0.3369, 0], ["Zn", "2a", 0, 0, 0.0044], ["O", "2b", 0, 0.5, 0.7157], ["O", "4d", 0, 0.1548, 0.7773]], "relaxed_in": "r²SCAN", "starting_structure": "a calculated one from the Alexandria database"}, "ground_state": {"method": "r²SCAN", "program": "dft", "energy_above_hull_meV_per_atom": 77, "magnetic_order": "none"}, "notes_on_the_results": {"notes": ["This run failed a check, so its figures are only in these notes, as calculated, and aren't given as values. In r²SCAN the gap is only 0.23 eV, under our limit of 0.3 eV, below which a response of third order may be far off. In r²SCAN the least direct gap is only 0.23 eV, under our limit of 0.7 eV, below which a response of third order depends strongly on the gap, and may not be converged.", "d = χ⁽²⁾/2 in pm/V, with x, y and z along a, b and c: d₃₂ = +287, d₃₁ = −210, d₃₃ = +79.7, and symmetry gives the rest.", "Kurtz and Perry's root mean square over orientations, as for a powder, is 218 pm/V. With the pump and its harmonic polarised alike, d reaches 348 pm/V, at θ = 53° from z and φ = 90° from x.", "The electrons' refractive index at low frequency is 2.704 for light polarised along a, 2.779 along b and 2.713 along c. Miller's ratio, the powder's d over the cube of the mean susceptibility of 6.47, is 0.806 pm/V. The run bounds its own numerical error at 0.36 pm/V in an entry of d."]}, "run_times": {"this_property": ["r²SCAN DFPT Raman tensors and χ⁽²⁾ with their ground state (6 atoms, 7×7×7 k-mesh, 13×13×13 k-mesh for the density and further k-points of its own for the field's response): 4.2 min on 16 vCPUs (AMD EPYC)."]}}